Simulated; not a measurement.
{"formula": "Sr3Te2S", "space_group": "P-3m1", "property": "band gap", "method": {"name": "HSE06, without phonons or spin–orbit coupling, but for the values that name the coupling", "program": "dft", "known_error": "In our tests on 150 semiconductors to which it gave 1 to 4 eV, HSE06 missed the measured gap by 0.3 eV on average, and was up to about 1 eV too narrow in ionic ones."}, "notes": ["The change that spin–orbit coupling makes to the gap is from HSE06 made self-consistent with it.", "In our tests on 16 gaps under 4 eV, HSE06 with the coupling was 0.2 eV narrower than measured on average, and it can be 1 eV narrower in an ionic crystal."], "values": {"band_gap_eV": 2.4, "gap_type": "indirect", "valence_top_at": "Γ", "conduction_bottom_at": "M", "least_direct_gap_eV": 3.13, "least_direct_gap_at": "M", "band_gap_with_spin_orbit_eV": 2.12, "least_direct_gap_with_spin_orbit_eV": 3.0}, "structure": {"cell": {"a": 4.55, "c": 11.216}, "sites": [["Sr", "1a", 0, 0, 0], ["Sr", "2d", "1/3", "2/3", 0.3537], ["Te", "2d", "1/3", "2/3", 0.8233], ["S", "1b", 0, 0, 0.5]], "relaxed_in": "r²SCAN+rVV10", "starting_structure": "a calculated one from the Open Quantum Materials Database"}, "ground_state": {"method": "r²SCAN+rVV10", "program": "dft", "energy_above_hull_meV_per_atom": 37, "band_gap_eV": 2.0, "band_gap_with_spin_orbit_eV": 1.74, "magnetic_order": "none"}, "run_times": {"this_property": ["HSE06 single point with band energies (6 atoms, 50 k-points, bands at 1 k-point): 15 s on 16 vCPUs (AMD EPYC).", "HSE06 single point (6 atoms, 36 k-points): 7 s on 16 vCPUs (AMD EPYC).", "HSE06+SOC single point (6 atoms, 36 k-points): 37 s on 16 vCPUs (AMD EPYC).", "Together these used 16 vCPU-minutes."]}}